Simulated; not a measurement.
{"formula": "La6InGe2", "space_group": "Immm", "property": "Bader charges", "method": {"name": "r²SCAN, with Bader's analysis of the density", "program": "our DFT code", "known_error": "In our tests on over 100 crystals, our DFT code's and VASP's mean charges of an element differed by 0.01 e in the median, and by about 0.3 e at most, in perchlorates, where our DFT code's match a calculation with all the electrons."}, "notes": ["Sites are numbered by element in the order of the structure's list, and are given only where an element's atoms differ by 0.05 e or more.", "A Bader charge is not an oxidation state: in a salt it's usually smaller, and in an alloy it also counts how the atoms share the space.", "Our own script averages the atoms' charges, and gives any maximum of the density on a bond between two like atoms of a non-metal or metalloid to those atoms.", "Electrons between the atoms, as in an electride, count as an atom's unless the density has a maximum there."], "caution": "The crystal's structure or ground state is in some doubt; see the notes after the results.", "structure": {"cell": {"a": 10.12, "b": 10.579, "c": 10.763}, "sites": [["La", "8l", 0, 0.2022, 0.2491], ["La", "8m", 0.2936, 0, 0.3255], ["La", "8n", 0.2738, 0.1797, 0], ["In", "2a", 0, 0, 0], ["In", "2c", 0.5, 0.5, 0], ["Ge", "4g", 0, 0.3616, 0], ["Ge", "4j", 0.5, 0, 0.1164]], "relaxed_in": "r²SCAN", "starting_structure": "a calculated one from the Alexandria database"}, "values": {"mean_charges_e": {"La": 0.86, "In": -1.94, "Ge": -1.6}, "charges_of_unlike_sites_e": {"La1": 0.7, "La2": 0.98, "La3": 0.89, "In1": -1.76, "In2": -2.12}, "mean_basin_volumes_Å3": {"La": 30.6, "In": 44.0, "Ge": 30.4}}, "ground_state": {"method": "r²SCAN", "program": "our DFT code", "energy_above_hull_meV_per_atom": 51, "magnetic_order": "ferromagnetic"}, "notes_on_the_results": {"notes": ["The remaining notes are on the crystal's structure and ground state.", "DFT often gives a metal weak moments that the real one lacks, so this one's may not be real."]}, "run_times": {"this_property": ["Our DFT code, r²SCAN single point with Bader charges (18 atoms, 192 k-points, spin-polarised): 2.7 min on 16 vCPUs (Intel Xeon)."]}}